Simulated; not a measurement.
{"formula": "PtSnS4", "space_group": "P2/m", "property": "lattice thermal conductivity", "of": {"temperature_K": 300}, "method": {"name": "the phonons' Boltzmann equation with three-phonon, four-phonon and isotope scattering, and wave-like tunnelling between branches, on forces from r²SCAN+rVV10", "program": "The DFT code, phono3py 4.13 and FourPhonon 1.3, with our own scripts for the force constants", "known_error": "In our test of r²SCAN+rVV10 near 300 K on 14 crystals of layers or chains, and none of molecules, it was typically a factor of 1.4 from the measured value, and mostly too high."}, "notes": ["The conductivity is a mean over directions, for the perfect lattice as it is at 0 K, whether or not that survives to this temperature.", "The force constants were fitted to the forces in 244 randomly displaced supercells, with Born charges found by perturbation theory with r²SCAN.", "Across weak bonds the value is the least sure: in three layered crystals, other random supercells moved it by 11 to 24%, and the ratio of the best direction to the worst by up to 37%.", "The strongest bonds set the cubic forces' share, which says little of a loosely held atom.", "The carriers' medians are weighted by the heat that each mode carries, and that of the free path needn't be the product of the other two. These medians follow whichever modes still carry the heat, so more scattering can raise them.", "The carriers' speed along a direction is only its part that way, and the figures that name no direction are of the mean.", "Branches are counted from the lowest at each wavevector.", "The phonons' mesh has 2,057 wavevectors, and a listed mode's share of the heat is that of all its equivalent wavevectors together. The modes nearest Γ also stand for the longer waves that the mesh misses, so their shares, and those of the lowest frequencies, depend on the mesh.", "The grains' walls are taken to scatter every phonon. The values by axis within one grain include tunnelling.", "The crystal is taken as perfectly ordered, and any mixing of its elements on one kind of site, as in a solid solution, would usually lower the conductivity, and greatly if their masses differ widely.", "An element's sites are numbered in the order in which the structure lists them.", "Wavevectors q are in the reciprocal axes of the conventional cell.", "The values leave out spin–orbit coupling.", "The remaining notes are on the crystal's structure and ground state.", "The gap in r²SCAN+rVV10 is typically 20 to 30% too narrow, by our tests."], "caution": "The crystal's structure or ground state is in some doubt; see the notes after the results.", "values": {"conductivity_W_per_m_K": 27, "conductivity_by_axis_W_per_m_K": {"a": 36, "b": 42, "c": 2.2}, "isotopically_pure_conductivity_W_per_m_K": 28, "conductivity_in_100_nm_grains_W_per_m_K": 12, "conductivity_by_axis_within_one_100_nm_grain_W_per_m_K": {"a": 16, "b": 20, "c": 0.94}, "frequency_below_which_heat_is_carried_in_100_nm_grains_cm-1": {"50%": 86, "90%": 140}, "percent_of_heat_by_the_lowest_three_branches_in_100_nm_grains": 63, "lattice_thermal_diffusivity_mm2_per_s": 15, "isochoric_heat_capacity_MJ_per_m3_K": 1.76, "heat_carriers": {"median_free_path_nm": 110, "median_speed_km_per_s": 3.0, "median_lifetime_ps": 29, "percent_of_heat_capacity_that_carries_half_the_heat": 2.7}, "heat_carriers_along_the_best_direction": {"median_speed_km_per_s": 2.8, "median_lifetime_ps": 28, "percent_of_heat_capacity_that_carries_half_the_heat": 1.7}, "heat_carriers_along_the_worst_direction": {"median_speed_km_per_s": 1.2, "median_lifetime_ps": 82, "percent_of_heat_capacity_that_carries_half_the_heat": 0.16}, "frequency_below_which_heat_is_carried_cm-1": {"50%": 70, "90%": 126}, "percent_of_heat_by_frequency_cm-1": {"0 to 40": 25, "40 to 60": 16, "60 to 80": 17, "80 to 100": 16, "100 to 120": 14, "120 to 140": 7, "140 to 160": 3, "over 160": 2}, "percent_of_heat_by_branch": {"1": 11, "2": 23, "3": 39, "4": 16, "5": 8, "6": 1, "7 to 18": 2}, "modes_that_carry_the_most_heat": [{"branch": 3, "at": "q = (1/11, 0, 0)", "equivalent_wavevectors": 2, "frequency_cm-1": 26, "speed_km_per_s": 5.3, "lifetime_ps": 300, "percent_of_heat": 1.9}, {"branch": 3, "at": "q = (0, 1/17, 0)", "equivalent_wavevectors": 2, "frequency_cm-1": 30, "speed_km_per_s": 5.4, "lifetime_ps": 220, "percent_of_heat": 1.7}, {"branch": 3, "at": "q = (0, 1/17, 1/11)", "equivalent_wavevectors": 4, "frequency_cm-1": 31, "speed_km_per_s": 5.2, "lifetime_ps": 130, "percent_of_heat": 1.6}, {"branch": 3, "at": "q = (1/11, 0, −1/11)", "equivalent_wavevectors": 2, "frequency_cm-1": 27, "speed_km_per_s": 5.0, "lifetime_ps": 290, "percent_of_heat": 1.6}, {"branch": 2, "at": "q = (1/11, 1/17, −1/11)", "equivalent_wavevectors": 4, "frequency_cm-1": 24, "speed_km_per_s": 3.2, "lifetime_ps": 250, "percent_of_heat": 1.0}, {"branch": 2, "at": "q = (1/11, 1/17, 0)", "equivalent_wavevectors": 4, "frequency_cm-1": 24, "speed_km_per_s": 3.3, "lifetime_ps": 190, "percent_of_heat": 0.9}, {"branch": 3, "at": "q = (1/11, 1/17, 0)", "equivalent_wavevectors": 4, "frequency_cm-1": 39, "speed_km_per_s": 5.2, "lifetime_ps": 77, "percent_of_heat": 0.9}, {"branch": 3, "at": "q = (1/11, 1/17, 1/11)", "equivalent_wavevectors": 4, "frequency_cm-1": 39, "speed_km_per_s": 5.0, "lifetime_ps": 91, "percent_of_heat": 0.9}], "heat_capacity_weighted_anharmonic_linewidth_percent_of_frequency": 0.69, "cubic_forces_at_classical_thermal_displacements_percent_of_harmonic": 14, "four_phonon_percent_of_heat_carrying_phonons_scattering": 4, "tunnelling_percent_of_conductivity": 0}, "structure": {"cell": {"a": 6.223, "b": 3.61, "c": 5.586, "beta": 90.84}, "sites": [["Pt", "1a", 0, 0, 0], ["Sn", "1e", 0.5, 0.5, 0], ["S", "2m", 0.3162, 0, 0.2512], ["S", "2n", 0.1447, 0.5, 0.7693]], "relaxed_in": "r²SCAN+rVV10", "starting_structure": "a calculated one from the Open Quantum Materials Database"}, "ground_state": {"method": "r²SCAN+rVV10", "program": "dft", "energy_above_hull_meV_per_atom": 7, "magnetic_order": "none"}, "notes_on_the_results": {"notes": ["The conductivity would be 5% higher without four-phonon scattering, and 13% lower in the relaxation-time approximation.", "Our own correction for the longest sound waves, which phono3py's mesh samples poorly, gives 6% of the conductivity.", "By the fitted force constants, the lowest optical mode at Γ is 104 cm⁻¹, moving the atoms mostly along c, with 52% of its kinetic energy on Sn, 32% on Pt and 16% on S; and the lowest mode of the waves that double the cell, at q = (0, 0, 1/2), is 24 cm⁻¹, moving the atoms mostly along b, with 44% of its kinetic energy on Pt, 29% on Sn and 27% on S (14% on S1 and 13% on S2). Under 40 cm⁻¹ the fit can be off by tens of cm⁻¹, and can hide a weak instability. A mode can be low because its atoms are heavy, so these shares needn't show which atom is held most loosely.", "A separate calculation of its harmonic spectrum, by frozen waves, found no imaginary mode at its own wavevectors.", "The remaining notes are on the crystal's structure and ground state.", "The crystal's relaxation moved far from the starting structure."]}, "run_times": {"this_property": ["Drawing of randomly displaced supercells: 1 s on 4 vCPUs (Intel Xeon).", "r²SCAN+rVV10 single point, 158 runs: from 9 s (18 atoms, 18 k-points) to 26 s (30 atoms, 2×2×2 k-mesh) on 4 vCPUs (AMD EPYC), summing to 40 min.", "r²SCAN+rVV10 single point, 90 runs: from 6 s (24 atoms, 18 k-points) to 17 s (30 atoms, 3×3×3 k-mesh) on 16 vCPUs, summing to 14 min.", "r²SCAN DFPT permittivity and Born charges with their ground state (6 atoms, 120 k-points, 550-point k-mesh for the density and further k-points of its own for the field's response): 44 s on 16 vCPUs (AMD EPYC).", "phono3py and FourPhonon, phonon Boltzmann transport with three-phonon scattering and randomly sampled four-phonon processes, after a fit of force constants to given forces (6 atoms, 2,057 three-phonon q-points): 6.2 min on 16 vCPUs (Intel Xeon).", "Together these used 8.2 vCPU-hours."]}}